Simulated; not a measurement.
{"formula": "Ba3Ga2O6", "space_group": "I4/mmm", "property": "Seebeck coefficient against doping and temperature", "of": {"carriers": "electrons"}, "method": {"name": "Boltzmann equation at a constant relaxation time, on HSE06's bands with spin–orbit coupling, as our own script fitted them to its levels and r²SCAN's", "program": "The DFT code and BoltzTraP2 26.3.1", "known_error": "In our only tests with gaps over 1 eV in r²SCAN, on three oxides and TiCoSb, whose gaps reach 2.2 eV, it fell short of all 14 measured coefficients, typically by a third. Our checks add no k-points between the lines that a note describes, so a value can occasionally be off by several times what they show, above all where many bands cross near an edge, as in a supercell."}, "notes": ["Each mass is that of one parabolic band with as many electrons and the same conductivity or Seebeck coefficient.", "The values without an axis are for grains of all orientations side by side.", "While one sign of carrier conducts, the coefficient depends on how the relaxation time changes with energy, and not on its length. The second set of values has scattering in proportion to the density of states, which in doped crystals missed measurements by more, nearly always falling short, and sometimes had the wrong sign.", "The highest power factor is sought among the dopings of 10¹⁷ to 10²¹ per cm³ that give the coefficient the carriers' own sign, and leave the Fermi level within 0.5 eV of the gap.", "Doping only moves the Fermi level in the static crystal's bands, which is crude at 10²¹ per cm³. Phonon drag and polarons are left out, and whether the crystal can be so doped or so heated isn't calculated.", "The remaining notes are on the crystal's structure and ground state.", "The gap in r²SCAN is typically 20 to 30% too narrow, by our tests."], "caution": "Some of these results are doubtful; see the notes after them.", "structure": {"cell": {"a": 3.962, "c": 21.65}, "sites": [["Ba", "2a", 0, 0, 0], ["Ba", "4e", 0, 0, 0.182], ["Ga", "4e", 0, 0, 0.3947], ["O", "4e", 0, 0, 0.3084], ["O", "8g", 0, 0.5, 0.0873]], "relaxed_in": "r²SCAN", "starting_structure": "a calculated one from the Open Quantum Materials Database"}, "values": {"net_doping_per_cm3": [1e+18, 1e+19, 1e+20, 1e+21], "seebeck_coefficient_microvolt_per_K": {"300 K": [-399, -210, -74, null], "600 K": [-496, -301, -127, null], "900 K": [-547, -350, -163, null]}, "seebeck_coefficient_with_scattering_by_density_of_states_microvolt_per_K": {"300 K": [-344, -158, -47, null], "600 K": [-440, -247, -97, null], "900 K": [-501, -306, -136, null]}, "seebeck_coefficient_by_axis_microvolt_per_K": {"a": {"300 K": [-402, -214, -77, null], "600 K": [-501, -306, -131, null], "900 K": [-552, -355, -167, null]}, "c": {"300 K": [-374, -182, -16, null], "600 K": [-439, -241, -49, null], "900 K": [-472, -273, -74, null]}}, "conductivity_over_relaxation_time_1e18_per_ohm_m_s": {"300 K": [0.066, 0.65, 5.8, null], "600 K": [0.061, 0.6, 5.6, null], "900 K": [0.057, 0.56, 5.4, null]}, "conductivity_over_relaxation_time_by_axis_1e18_per_ohm_m_s": {"a": {"300 K": [0.088, 0.87, 8.1, null], "600 K": [0.083, 0.83, 7.9, null], "900 K": [0.08, 0.8, 7.7, null]}, "c": {"300 K": [0.023, 0.21, 1.0, null], "600 K": [0.015, 0.14, 0.82, null], "900 K": [0.01, 0.1, 0.64, null]}}, "fermi_level_above_the_conduction_band_bottom_eV": {"300 K": [-0.05, 0.02, 0.14, null], "600 K": [-0.17, -0.04, 0.13, null], "900 K": [-0.3, -0.12, 0.1, null]}, "conductivity_mass_in_electron_masses": {"300 K": [0.43, 0.43, 0.49, null], "600 K": [0.46, 0.47, 0.51, null], "900 K": [0.5, 0.5, 0.53, null]}, "seebeck_mass_in_electron_masses": {"300 K": [0.48, 0.49, 0.55, null], "600 K": [0.51, 0.51, 0.52, null], "900 K": [0.5, 0.5, 0.5, null]}, "highest_power_factor_over_relaxation_time_1e10_W_per_m_K2_s": {"300 K": 3.5, "600 K": 9.1, "900 K": 14}, "doping_at_that_power_factor_per_cm3": {"300 K": 4e+19, "600 K": 7e+19, "900 K": 1e+20}, "seebeck_coefficient_at_that_power_factor_microvolt_per_K": {"300 K": -118, "600 K": -147, "900 K": -158}, "gap_of_these_bands_eV": 2.42}, "ground_state": {"method": "r²SCAN", "program": "dft", "energy_above_hull_meV_per_atom": 80, "magnetic_order": "none"}, "notes_on_the_results": {"notes": ["The bands are r²SCAN's, corrected by a fit to HSE06's own levels at 45 k-points. Near the edges the fit misses a point that is left out of it by about 3 meV, on average.", "The bands have a gap of 2.42 eV, against a gap of 1.38 eV in r²SCAN with spin–orbit coupling.", "Within 0.3 eV of their bottom, the conduction bands have minima at Γ (one valley).", "The sums count the calculated bands' states within 1.2 eV of the band edges, with BoltzTraP2's limit on the Fermi function's argument (fd._FD_XMAX) set to 60. For the second set, our script finds the mean squared velocity at each energy in bins of 0.005 meV, on up to eight randomly shifted k-meshes.", "BoltzTraP2 interpolated the bands from 478 k-points that symmetry leaves distinct, and misses further points near the edges by about 1 meV. The crystal's lattice planes lie up to 10.8 Å apart, so each k-point near a band edge was put on a line of 16 across the zone, at right angles to those planes. As a check, the sums were repeated with lines of half as many, and with a Fourier series that is smoother from one line to the next, each time with other random shifts. That changes the given tables of Seebeck coefficients and conductivities by 1% or less, with a coefficient's size taken as at least 86 μV/K and at most 500.", "A null Seebeck coefficient at one doping is where the Fermi level would lie over 0.5 eV beyond the gap, which wasn't calculated."]}, "run_times": {"this_property": ["r²SCAN+SOC single point with band energies, 4 runs (11 atoms, 64 k-points): from 7 s (bands at 14 k-points) to 21 s (bands at 108 k-points) on 16 vCPUs (AMD EPYC), summing to 47 s.", "r²SCAN+SOC single point with band energies, 2 runs (11 atoms, 64 k-points): 12 s (bands at 7 k-points) and 16 s (bands at 6 k-points) on 4 vCPUs (AMD EPYC).", "Gaussian-process model of a hybrid's correction to the bands, 3 runs: 2 s each on 4 vCPUs (AMD EPYC), summing to 6 s.", "HSE06+SOC single point with band energies, 2 runs (11 atoms, 25 k-points, light settings): 57 s (bands at 17 k-points) and 77 s (bands at 22 k-points) on 16 vCPUs (AMD EPYC).", "r²SCAN+SOC single point with band energies, 3 runs (11 atoms, 64 k-points): from 15 s (bands at 113 k-points) to 17 s (bands at 112 k-points) on 16 vCPUs (Intel Xeon), summing to 48 s.", "BoltzTraP2, band interpolation and Boltzmann transport, 3 runs (11 atoms, 10 bands): from 18 s (264 irreducible k-points) to 22 s (478 irreducible k-points) on 4 vCPUs (AMD EPYC), summing to 62 s.", "BoltzTraP2, band interpolation and search for valleys (11 atoms, 10 bands, 147 irreducible k-points): 3 s on 4 vCPUs (AMD EPYC).", "Together these used 68 vCPU-minutes."]}}